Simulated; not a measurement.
{"formula": "Cd2Si2AsP3", "space_group": "C2", "property": "surface energy and band edges", "of": {"face": "(1 1 -1)", "terminations": ["As, with CdSi at 0.17 Å beneath it as cut", "P, with Cd at 0.12 Å beneath it as cut"]}, "method": {"name": "r²SCAN on a slab, with HSE06 for the band edges that are marked so", "program": "dft", "known_error": "In our tests on ten faces, ionisation energies were on average 0.4 eV off in HSE06 and 0.8 in r²SCAN, and up to 1.1 and 1.7 too low (MgO), and seven faces' affinities 0.3 and 0.4 eV off on average, and up to 0.9 and 1.2; the surface energy is untested."}, "notes": ["The band edges are the crystal's own, and leave out the face's states in the gap, which either side may hold.", "The cut breaks 4.6 Cd–P (2.56 to 2.58 Å), 2.3 Si–As (2.35 Å) and 2.3 Si–P (2.26 Å) bonds per nm², for the two new faces together.", "The slab's two sides differ, so its energy and stress are their means, and any pair of numbers is in the order of the terminations.", "The slab is bare and stoichiometric. A learned potential (PET-OMat) chose its cut and starting positions, from which r²SCAN relaxed it, with its middle held. A reconstruction may have been missed.", "The remaining notes are on the crystal's structure and ground state.", "The gap in r²SCAN is typically 20 to 30% too narrow, by our tests."], "structure": {"cell": {"a": 12.007, "b": 5.73, "c": 5.77, "beta": 118.15}, "sites": [["Cd", "4c", 0.1289, 0, 0.8713], ["Si", "4c", 0.1271, 0.4871, 0.3822], ["As", "2a", 0, 0.7016, 0], ["P", "2b", 0, 0.2861, 0.5], ["P", "4c", 0.2497, 0.2394, 0.2969]], "relaxed_in": "r²SCAN", "starting_structure": "a calculated one from the Open Quantum Materials Database", "slab": {"atoms": 40, "thickness_A": 20.3, "surface_cell": {"a": 6.65, "b": 6.7, "gamma": 104.9}}}, "values": {"mean_surface_energy_J_per_m2": 0.76, "ionisation_energy_eV": [5.45, 5.4], "electron_affinity_eV": [3.92, 3.87], "ionisation_energy_hse06_eV": [5.67, 5.62], "electron_affinity_hse06_eV": [3.76, 3.71], "empty_surface_states_below_conduction_bottom_eV": 0.45, "mean_tensile_surface_stress_averaged_over_directions_N_per_m": 0.9, "outer_atoms_move_out_from_slab_middle_A": [{"As": 0.4}, {"P": 0.28}]}, "ground_state": {"method": "r²SCAN", "program": "dft", "energy_above_hull_meV_per_atom": 3, "magnetic_order": "none"}, "notes_on_the_results": {"notes": ["Another cut of this face gives 0.76 J/m², as the mean of its two sides."]}, "run_times": {"this_property": ["The learned potential PET-OMat, first guess at the structure, which DFT may not use (8 atoms): 11 s on 4 vCPUs (AMD EPYC).", "The learned potential PET-OMat, screening and relaxations of candidate slabs, 3 runs (at most 128 atoms): from 60 s (1 face) to 8.2 min (15 faces) on 16 vCPUs (AMD EPYC), summing to 11 min.", "r²SCAN single point, 19 runs: from 9 s (24 atoms, 12 k-points, cell with vacuum) to 2.3 min (32 atoms, 100 k-points, cell with vacuum) on 16 vCPUs (AMD EPYC), summing to 14 min.", "r²SCAN single point, 8 runs: from 9 s (8 atoms, 72 k-points) to 58 s (48 atoms, 3 k-points, cell with vacuum) on 4 vCPUs, summing to 3.1 min.", "r²SCAN relaxation in a fixed cell, 2 runs (24 atoms, 9 k-points, cell with vacuum, 5 steps): 40 to 65 s each on 4 vCPUs.", "r²SCAN relaxation in a fixed cell, 8 runs (cell with vacuum): from 35 s (40 atoms, 9 k-points, 5 steps) to 95 s (64 atoms, 8 k-points, 7 steps) on 16 vCPUs (AMD EPYC), summing to 8.0 min.", "r²SCAN single point with band energies, 5 runs (cell with vacuum): from 53 s (40 atoms, 12 k-points, bands at 20 k-points) to 3.2 min (64 atoms, 15 k-points, bands at 22 k-points) on 16 vCPUs (AMD EPYC), summing to 9.2 min.", "r²SCAN single point with band energies, 2 runs (8 atoms, bands at 1 k-point): 9 s (60 k-points) and 9 s (48 k-points) on 4 vCPUs (AMD EPYC).", "HSE06 single point with band energies (8 atoms, 60 k-points, bands at 5 k-points): 30 s on 16 vCPUs (AMD EPYC).", "HSE06 single point, 5 runs (cell with vacuum): from 2.5 min (24 atoms, 4 k-points) to 2.1 h (48 atoms, 6 k-points) on 16 vCPUs (AMD EPYC), summing to 3.1 h.", "Together these used 61 vCPU-hours.", "These runs were for 6 cuts of its faces together."]}}